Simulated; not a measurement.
{"formula": "SrAuSbTe3", "space_group": "P2_1/m", "property": "Mössbauer parameters", "of": {"nucleus": "121Sb"}, "method": {"name": "r²SCAN+rVV10", "program": "dft", "known_error": "In our tests its isomer shifts missed 16 measured ones by 0.5 mm/s on average, and its quadrupole couplings missed 83 measured ones of various elements, three of them Sb's, by 10% in the median."}, "notes": ["The parameters are for atoms at rest. Velocities are for the γ ray of 37.13 keV. The coupling is eQVzz, for the ground level's tabulated quadrupole moment Q of −543 mb (Stone, IAEA, INDC(NDS)-0833, 2021).", "The isomer shift is against InSb, from the density at the nucleus by a straight line that is fitted to the measured shifts of 16 sites. In our tests that line put InSb itself at +0.47 mm/s, and not at zero. How well it ranks similar crystals hasn't been tested.", "Spin–orbit coupling is left out, which can move the gradients at and beside Au, Sb and Te. In our tests it moved some heavy elements' by next to nothing, and Bi's in Bi₂Se₃ by over half.", "The remaining notes are on the crystal's structure and ground state.", "Without spin–orbit coupling, a narrow gap in r²SCAN+rVV10 of a compound of Sb, Te, Hg or Tl can be too wide as well as too narrow.", "With spin–orbit coupling a gap in r²SCAN+rVV10 is usually too narrow, so it needn't be nearer the real one than the gap without."], "structure": {"cell": {"a": 8.84, "b": 4.407, "c": 9.753, "beta": 101.02}, "sites": [["Sr", "2e", 0.1704, 0.25, 0.2659], ["Au", "2e", 0.0691, 0.25, 0.5816], ["Sb", "2e", 0.6637, 0.25, 0.1462], ["Te", "2e", 0.1062, 0.25, 0.8808], ["Te", "2e", 0.5761, 0.25, 0.8344], ["Te", "2e", 0.7382, 0.25, 0.4718]], "relaxed_in": "r²SCAN+rVV10", "starting_structure": "a calculated one from the Alexandria database"}, "values": {"sites": {"Sb": {"isomer_shift_mm_per_s": -7.05, "quadrupole_coupling_mm_per_s": 2.73, "Vzz_1e21_V_per_m2": -6.24, "asymmetry": 0.12, "Vzz_axis": "towards a neighbouring Te"}}}, "ground_state": {"method": "r²SCAN+rVV10", "program": "dft", "energy_above_hull_meV_per_atom": 88, "magnetic_order": "none"}, "notes_on_the_results": {"notes": ["By Löwdin's projections, Sb's valence shell holds 1.94 s and 2.62 p electrons, of which the p orbital along the axis of Vzz holds 0.91 electrons, and the two across it 0.86 each on average. These counts move charge from anions to cations, so they compare only between sites with like neighbours, and to about 0.03 electron. In our tests an imbalance of under 0.2 electron followed the gradient poorly. In a few test crystals an s electron was worth about −19 mm/s of shift, and a p electron +1."]}, "run_times": {"this_property": ["r²SCAN+rVV10 single point with electric field gradients (12 atoms, 100 k-points): 12 s on 16 vCPUs (AMD EPYC).", "r²SCAN+rVV10 single point (12 atoms, 100 k-points): 16 s on 16 vCPUs (AMD EPYC).", "Together these used 7.5 vCPU-minutes."]}}